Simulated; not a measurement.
{"step": "Si–O + HF → Si–F + H–O", "site": "one of the stack's own Si–O bonds", "place": "0.1 Å into the Si from interface 1, the upper (001) face of Si under HfSiO₄", "stack": "HfSiO₄ on Si(001)", "series": ["the reactions of one bond (at Si100–O105, one of the stack's own Si–O bonds) in a stack of HfSiO₄ on Si(001), by the reagent"], "model": "The clean cell has 234 atoms and is 10.9 × 10.9 Å in the plane. It repeats 17 Å of Si and 16 Å of amorphous HfSiO₄, with no vacuum. The cell is a periodic stack of 17 Å of Si(001), at its own r²SCAN lattice in the plane, and 16 Å of amorphous HfSiO₄, of about 5.5 g/cm³. The channel's two faces have 24 Si–O and 4 Si–H bonds, and 2 Si–Si between their own atoms. The film has just enough oxygen to close every shell. The learned potentials NEP89 and PET-MAD melted the film and cooled it over about 160 ps, with restraints that kept the faces' chosen bonds, the layers and a small dipole, and kept it from crystallising. It was chosen from several such quenches for a clean gap and a weak field in the channel, in r²SCAN. r²SCAN made and undid 24 defects in it, to let it settle, and relaxed its atoms and its period. A real interface has many local structures, and this is only one model.", "method": "Plane-wave PAW DFT in our DFT code, with waves that fade out about a cutoff of 510 eV and end at 561, the one k-point (¼, ¼, ¼) and 0.01 eV of Gaussian smearing. A model of springs sketched routes for this step, with its possible partners and the sides from which they meet. PET-MAD and another learned potential followed those, and proposed 2 routes. The meta-GGA r²SCAN took a single point at each one's top, and relaxed the ends of each, with all atoms free in a fixed lattice. It ran a climbing-image nudged elastic band of five inner images on 2 of them, and the one with about the lowest top is given, with a preference for the named bonds and for low ends. The screened hybrid HSE06 then relaxed that route's ends and band again. The values in the double range-separated hybrid HISS are single points on HSE06's structures. The values in r²SCAN+rVV10 and the GGA RPBE are single points on r²SCAN's structures. The periodic images of each stage's fitted dipole are removed by this study's own model of layered dielectrics. Every functional's start, top and end were solved with a search for lower electronic states. This is one step at one site of one model, and another mechanism can be lower. The energies have no vibrations, tunnelling or temperature.", "known_errors": "Against 10 measured activation energies of H₂'s reaction with dangling bonds and of the H's loss, with zero-point terms, HSE06 was 0.35 eV off on average (16% of their size). That missed our marks, but beat predicting no change between like cases. The others' mean misses were: HISS 0.36 eV (17%), r²SCAN 0.39 eV (18%). At the Si and Ge of a channel, its barriers counted from H₂ in the gas were on average 0.33 eV too low (21%), and its energies to free an H atom 0.48 eV too high (18%). Some of the measured barriers count from H₂ dissolved in the oxide, which could move that first error by 0.1 eV (6%) either way. Those are all in Si, SiGe, SiC or SiO₂, and no other material's, passivant's or step's energy was checked. In 162 cases drawn at random, a wider search from another seed found a top over 0.1 eV lower in r²SCAN for 11, by up to 1.05 eV (65% of its barrier). In 124 cases, VASP's r²SCAN barrier on the same structures differed by 0.01 eV on average (0.9%).", "notes": ["In HSE06 the program warned that an end may lie above its minimum, which would make the barrier from it too low.", "In HSE06 the path passes a well of at least 0.21 eV, so it is more than one step, and only one of its tops was climbed.", "In r²SCAN the end lies under 0.03 eV below the top, and so is hardly a minimum.", "The two paths differ in whether O111–Hf196 and O107–Hf172 change, so some of the functionals' spread may come from that.", "In RPBE the top's final energy lies 0.02 eV under an end's, which stands for it."], "conventions": "The reaction energy is the end's less the start's. Each is this route's own local minimum, with the reactants or the products side by side, and their lowest form can lie well under it. Atoms keep their numbers in the clean stack, but for added ones and the site's own H, which follow those, and z runs across the layers. Each near atom is given in one periodic image, so a bond may cross the cell's edge. An IAO charge is an atom's charge in our DFT code's intrinsic atomic orbitals.", "bonds_in_HSE06": {"broken": ["Si100–O105", "O111–Hf196", "F235–H236"], "formed": ["Si100–F235", "O105–H236"]}, "barrier_eV": {"HSE06": 1.65, "HISS": 1.73, "r²SCAN": 1.62, "r²SCAN+rVV10": 1.62, "RPBE": 1.67}, "reverse_barrier_eV": {"HSE06": 0.09, "HISS": 0.14, "r²SCAN": 0.0, "r²SCAN+rVV10": 0.0, "RPBE": 0.0}, "reaction_energy_eV": {"HSE06": 1.56, "HISS": 1.59, "r²SCAN": 1.62, "r²SCAN+rVV10": 1.62, "RPBE": 1.67}, "eV over the neutral site alone and HF in the gas": {"start": {"HSE06": -0.18, "HISS": -0.24, "r²SCAN": -0.39, "r²SCAN+rVV10": -0.56, "RPBE": 0.2}, "top": {"HSE06": 1.46, "HISS": 1.49, "r²SCAN": 1.24, "r²SCAN+rVV10": 1.05, "RPBE": 1.87}, "end": {"HSE06": 1.38, "HISS": 1.35, "r²SCAN": 1.23, "r²SCAN+rVV10": 1.05, "RPBE": 1.87}}, "agreement_of_the_functionals": {"spread_of_the_barrier": "0.11 eV, or 7% of HSE06's barrier", "all_give_the_reaction_energy_one_sign": true}, "paths": {"HSE06": {"distance_along_it_angstrom": [0.0, 3.09, 4.54, 7.04, 9.61, 11.88, 13.56], "uncorrected_energy_eV": [0.0, 0.68, 0.47, 0.49, 0.84, 1.64, 1.56], "lengths_angstrom": {"Si100–O105": [1.73, 1.7, 1.68, 1.76, 1.82, 2.23, 2.77], "Si100–F235": [5.35, 3.63, 3.26, 3.22, 3.06, 1.69, 1.65], "O105–H236": [4.1, 3.08, 2.88, 1.09, 0.99, 0.98, 0.98], "O111–Hf196": [2.29, 2.32, 2.32, 3.04, 2.84, 2.41, 3.21], "F235–H236": [0.98, 0.93, 0.95, 1.22, 3.2, 3.18, 3.1]}}, "r²SCAN": {"distance_along_it_angstrom": [0.0, 2.5, 5.05, 7.37, 9.52, 11.68, 12.08], "uncorrected_energy_eV": [0.0, 0.54, 0.58, 0.75, 0.82, 1.62, 1.62], "lengths_angstrom": {"Si100–O105": [1.73, 1.71, 1.71, 1.79, 1.82, 2.3, 2.48], "Si100–F235": [5.33, 3.9, 3.25, 3.14, 2.99, 1.69, 1.68], "O105–H236": [4.09, 3.27, 1.69, 1.02, 0.99, 0.98, 0.98], "O107–Hf172": [2.77, 2.82, 2.8, 3.06, 3.14, 3.07, 3.1], "F235–H236": [0.99, 0.95, 0.95, 1.34, 3.22, 3.19, 3.19]}}}, "hydrogen's_vibrations_in_r²SCAN": {"moving_atoms_with_all_others_held": ["H236"], "harmonic_modes_per_cm": {"start": [926, 1112, 2521], "top": [817, 1137, 3260], "end": [754, 1149, 3276]}, "note": "The top's unstable mode needs atoms that are held here, so it isn't among these, and the top's zero-point term keeps a mode too many.", "zero_point_energy_to_add_eV": {"barrier": {"H": 0.041, "D": 0.029}, "reverse_barrier": {"H": 0.002, "D": 0.002}, "reaction_energy": {"H": 0.038, "D": 0.027}}}, "rates": {"about": "Estimates as (kT/h) exp(−barrier/kT), with any zero-point term above, and with no entropy or tunnelling. They are for atoms that already lie as at that end, so the supply of a reactant isn't in them. A barrier under 0.15 eV has none, nor has a path with no top between its ends, or an end that is held or that lies over a dip. The isotope ratio is from the harmonic partition functions of the modes above. An error of 0.1 eV is a factor of 18 at 125 °C, and of 6 at 400 °C.", "forward at 125 °C": {"log10_per_second": {"HSE06": -8.5, "HISS": -9.5, "r²SCAN": -8.1, "r²SCAN+rVV10": -8.1, "RPBE": -8.7}, "spread_in_decades": 1.4, "rate_over_that_with_D_for_every_moving_H": 0.7}, "forward at 400 °C": {"log10_per_second": {"HSE06": 0.5, "HISS": -0.1, "r²SCAN": 0.7, "r²SCAN+rVV10": 0.7, "RPBE": 0.3}, "spread_in_decades": 0.8, "rate_over_that_with_D_for_every_moving_H": 0.8}}, "electrons_in_HSE06": {"gap of Si, eV": 1.13, "start": {"iao_charges": {"F235": -0.54, "H236": 0.43, "Si100": 0.99, "O105": -0.86}}, "top": {"iao_charges": {"F235": -0.56, "H236": 0.38, "Si100": 1.08, "O105": -0.75}}, "end": {"iao_charges": {"F235": -0.55, "H236": 0.39, "Si100": 1.07, "O105": -0.77}}}, "ends_in_HSE06": {"start": [{"atom": "F235", "bonds_angstrom": {"H236": 0.982}}, {"atom": "H236", "bonds_angstrom": {"F235": 0.982}}, {"atom": "Si100", "bonds_angstrom": {"O111": 1.639, "O105": 1.727, "Si91": 2.368, "Si92": 2.372}, "bond_angles_degrees": [90.4, 107.0, 110.8, 112.7, 113.1, 122.3]}, {"atom": "O105", "bonds_angstrom": {"Si101": 1.71, "Si100": 1.727, "Hf196": 2.423}, "bond_angles_degrees": [100.0, 128.9, 130.4]}], "end": [{"atom": "F235", "bonds_angstrom": {"Si100": 1.649}}, {"atom": "H236", "bonds_angstrom": {"O105": 0.978}}, {"atom": "Si100", "bonds_angstrom": {"O111": 1.601, "F235": 1.649, "Si92": 2.299, "Si91": 2.395}, "bond_angles_degrees": [83.8, 98.2, 101.3, 111.0, 132.1, 135.4]}, {"atom": "O105", "bonds_angstrom": {"H236": 0.978, "Si101": 1.755, "Hf196": 2.32}, "bond_angles_degrees": [106.1, 109.5, 129.1]}]}, "near_atoms_in_HSE06_angstrom": {"start": {"H236": [4.91, -0.28, 1.51], "O105": [1.19, -1.23, 0.08], "O107": [-1.72, 1.27, -0.12], "Si101": [2.25, -0.09, -0.64], "O220": [0.49, 0.67, 2.19], "Si98": [-0.63, 2.45, -0.58], "Si100": [0.1, -2.35, -0.65], "Si90": [1.02, 1.39, -1.96], "Si97": [-2.75, 0.19, -0.86], "Si91": [-1.48, -1.32, -2.08], "O111": [-0.57, -2.67, 0.81], "Hf196": [0.54, -1.45, 2.4], "O112": [2.66, 0.86, 0.65], "O109": [-0.29, 2.99, 0.91], "F235": [5.03, -0.74, 0.65], "Si219": [2.11, 1.04, 2.15], "H108": [-3.45, -0.58, 0.18], "O192": [-1.38, -1.63, 2.85], "O133": [2.56, -0.31, 3.01], "Si95": [3.86, -1.42, -1.76], "O209": [1.5, -3.13, 2.63], "Si92": [1.21, -4.01, -1.93], "O170": [-3.63, -2.31, 2.32], "Hf214": [-4.67, 1.81, 2.53], "O154": [4.88, 0.39, 2.81], "Si156": [3.96, -0.51, 3.99], "O113": [-5.33, 2.14, 0.7], "Si104": [4.67, -3.37, -0.57], "Si103": [2.97, -5.03, -0.77], "O115": [4.99, -3.49, 1.04], "H114": [2.57, -5.4, 0.61], "O185": [4.93, -1.89, 3.8]}, "top, those over 0.1 Å from the start": {"H236": [0.0, 0.0, 0.0], "O105": [0.76, -0.61, 0.11], "O107": [-1.51, 1.08, -0.26], "Si101": [2.2, 0.13, -0.61], "O220": [0.51, 0.79, 2.32], "Si100": [0.26, -2.66, -0.59], "Si90": [1.07, 1.53, -2.05], "Si97": [-2.65, 0.05, -0.94], "Si91": [-1.33, -1.49, -2.07], "Hf196": [0.56, -1.37, 2.51], "O112": [2.7, 0.98, 0.71], "O109": [-0.4, 2.97, 0.89], "F235": [1.8, -2.62, 0.12], "Si219": [2.14, 1.12, 2.22], "Si95": [3.75, -1.41, -1.71], "O209": [1.43, -3.05, 2.91], "Si92": [1.21, -4.25, -2.02], "O154": [4.83, 0.46, 2.88], "O113": [-5.31, 2.05, 0.65], "Si103": [3.03, -5.12, -0.82], "O115": [4.96, -3.36, 1.04], "H114": [2.6, -5.48, 0.56]}, "end, those over 0.1 Å from the start": {"H236": [-0.01, 0.02, 0.24], "O105": [0.78, -0.53, 0.41], "O107": [-1.55, 1.03, -0.29], "Si101": [2.15, 0.12, -0.49], "O220": [0.59, 1.0, 2.44], "Si98": [-0.69, 2.41, -0.66], "Si100": [0.06, -2.88, -0.85], "Si97": [-2.67, -0.02, -0.96], "Si91": [-1.38, -1.5, -2.18], "O111": [-0.85, -2.96, 0.46], "Hf196": [0.67, -1.15, 2.64], "O112": [2.72, 1.08, 0.73], "O109": [-0.47, 2.96, 0.86], "F235": [1.55, -2.62, -0.21], "Si219": [2.21, 1.28, 2.26], "H108": [-3.39, -0.72, 0.14], "O192": [-1.26, -1.43, 2.64], "O133": [2.6, -0.12, 3.09], "Si95": [3.67, -1.46, -1.67], "O209": [1.42, -2.93, 2.59], "Si92": [1.17, -4.41, -2.16], "O154": [4.9, 0.5, 2.9], "Si156": [4.02, -0.4, 4.04], "O113": [-5.35, 1.98, 0.65], "Si103": [2.97, -5.18, -0.84], "O115": [4.95, -3.36, 1.06], "H114": [2.49, -5.54, 0.52], "O185": [4.99, -1.77, 3.85]}}, "other_routes_in_r²SCAN": ["Its top lies 0.14 eV under the given one's, and in it Si100–O105 doesn't change as named and Si100–F235 doesn't change as named."], "run_times": ["r²SCAN relaxation in our DFT code (234 atoms): 97 s on 16 vCPUs (AMD EPYC).", "r²SCAN single point with a search for lower states in our DFT code, 4 runs (234 to 236 atoms): 176 to 425 s each on 16 vCPUs (AMD EPYC, Intel Xeon).", "sketches of the reaction's routes from a model of springs: 4 s on 2 vCPUs (Intel Xeon).", "searches for saddles and their ends with a learned potential, and not DFT (236 atoms): 43 s on one shared H100.", "r²SCAN single point in our DFT code, 2 runs (236 atoms): 44 to 53 s each on 16 vCPUs (AMD EPYC).", "r²SCAN relaxation of a reaction's end in our DFT code, 4 runs (236 atoms): 105 to 156 s each on 16 vCPUs (AMD EPYC, Intel Xeon 6975P-C).", "search of the reaction's routes with the learned potential PET-MAD (236 atoms): 783 s on 16 vCPUs (AMD EPYC).", "r²SCAN elastic band in our DFT code, 2 runs (236 atoms): 1,002 to 1,563 s each on 16 vCPUs (AMD EPYC).", "HSE06 relaxation in our DFT code (234 atoms): 419 s on 16 vCPUs (AMD EPYC).", "HSE06 single point with a search for lower states in our DFT code (234 atoms): 46 s on one H200.", "HSE06 relaxation of a reaction's end in our DFT code, 2 runs (236 atoms): 757 to 2,350 s each on 16 vCPUs (Intel Xeon).", "HSE06 elastic band in our DFT code (236 atoms): 9,383 s on 32 vCPUs (Intel Xeon).", "HSE06 single point with a search for lower states in our DFT code, 3 runs (236 atoms): 48 to 49 s each on one H100.", "HISS single point with a search for lower states in our DFT code, 4 runs (234 to 236 atoms): 66 to 94 s each on one H100.", "RPBE single point with a search for lower states in our DFT code, 4 runs (234 to 236 atoms): 91 to 149 s each on 16 vCPUs (AMD EPYC).", "r²SCAN+rVV10 single point with a search for lower states in our DFT code, 4 runs (234 to 236 atoms): 143 to 308 s each on 16 vCPUs (AMD EPYC, Intel Xeon).", "r²SCAN displacements of hydrogen in our DFT code, 3 runs (236 atoms): 162 to 328 s each on 16 vCPUs (AMD EPYC, Intel Xeon)."]}